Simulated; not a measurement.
{"formula": "Sc4Zn2Al5", "space_group": "P2/m", "property": "relaxed structure and formation energy", "method": {"name": "r²SCAN", "program": "dft", "known_error": "On alloys and other crystals with few anions or none in our tests, it missed measured formation enthalpies by 0.05 eV per atom and volumes by 1.5% on average. Its competing phases and elements may have used any of our builds. Put on one zero, their energies agreed within 0.13 meV per atom in nine of ten, but about one magnetic run in fifty ended in another state."}, "notes": ["A learned potential took the relaxation's first steps, and DFT finished it. No distortion of lower symmetry was looked for, except any that an order of spins or orbitals brings, so the crystal may be unstable against one.", "The hull is built from a list of measured and predicted phases of these elements, in the same method. Most of those were relaxed by a learned potential and then loosely by DFT, which in a few left the potential's cell as it was.", "In our tests the cohesive energies of 22 transition metals missed by 0.4 eV per atom on average, and a compound carries its elements' errors in proportion.", "The states at the Fermi level are averaged over about 0.1 eV.", "A label such as Sc1 counts that element's sites, in the structure's order.", "The formation energy is relative to hcp Sc (ferromagnetic in r²SCAN, unlike the real metal; the moments lower that metal by about 40 meV per Sc atom), hcp Zn and fcc Al.", "Our list of phases has no other structure of this formula, so none was compared."], "structure": {"cell": {"a": 7.067, "b": 3.134, "c": 9.185, "beta": 93.9}, "sites": [["Sc", "2m", 0.2203, 0, 0.5567], ["Sc", "2m", 0.3357, 0, 0.1134], ["Zn", "2n", 0.4424, 0.5, 0.3668], ["Al", "1b", 0, 0.5, 0], ["Al", "2n", 0.0684, 0.5, 0.2951], ["Al", "2n", 0.3049, 0.5, 0.8319]], "relaxed_in": "r²SCAN", "before_relaxation": {"source": "a calculated one from the Alexandria database", "space_group": "P2/m", "cell": {"a": 7.105, "b": 3.133, "c": 9.241, "beta": 94.02}, "sites": [["Sc", "2m", 0.2181, 0, 0.5572], ["Sc", "2m", 0.3343, 0, 0.1122], ["Zn", "2n", 0.442, 0.5, 0.3664], ["Al", "1b", 0, 0.5, 0], ["Al", "2n", 0.067, 0.5, 0.295], ["Al", "2n", 0.3049, 0.5, 0.8323]]}}, "values": {"formation_energy_eV_per_atom": -0.407, "energy_above_hull_meV_per_atom": 91, "cohesive_energy_eV_per_atom": 3.77, "band_gap_eV": 0.0, "states_at_fermi_level_per_eV_per_atom": 0.64, "unenhanced_sommerfeld_coefficient_mJ_per_K2_per_mol_of_atoms": 1.5, "density_g_per_cm3": 3.65, "volume_Å3_per_atom": 18.45, "magnetic_order": "none", "dimensions_of_bonding": 3, "is_polar": false, "nearest_neighbours_Å": {"Zn–Zn": 2.52, "Zn–Al": 2.64, "Al–Al": 2.72, "Sc–Zn": 2.86}, "neighbours": {"Sc1": "4 Zn (2 at 2.89 and 2 at 2.90 Å), 6 Al (2 at 2.97, 2 at 3.00 and 2 at 3.01 Å) and 3 Sc (2 at 3.13 and 1 at 3.22 Å)", "Sc2": "2 Zn at 2.86 Å, 8 Al at 2.97 to 3.04 Å and 3 Sc (2 at 3.13 and 1 at 3.22 Å)", "Zn": "3 Zn (1 at 2.52 and 2 at 3.13 Å), 2 Al at 2.64 and 2.68 Å and 6 Sc (2 at 2.86, 2 at 2.89 and 2 at 2.90 Å)", "Al1": "6 Al (2 at 2.72, 2 at 2.73 and 2 at 3.13 Å) and 4 Sc at 2.97 Å", "Al2": "1 Zn at 2.68 Å, 4 Al (1 at 2.72, 1 at 2.81 and 2 at 3.13 Å) and 6 Sc (2 at 2.97, 2 at 3.01 and 2 at 3.04 Å)", "Al3": "1 Zn at 2.64 Å, 4 Al (1 at 2.73, 1 at 2.81 and 2 at 3.13 Å) and 6 Sc (4 at 3.00 and 2 at 3.02 Å)"}, "lowest_mixture_of_other_formulas": [{"formula": "ScAl2", "space_group": "Fd-3m", "share_of_atoms": 0.477, "formation_energy_eV_per_atom": -0.53, "structure_is_from": "the Materials Project"}, {"formula": "ScZnAl", "space_group": "P6_3mc", "share_of_atoms": 0.341, "formation_energy_eV_per_atom": -0.489, "structure_is_from": "our own calculations"}, {"formula": "Sc4Zn3Al", "space_group": "R-3m", "share_of_atoms": 0.182, "formation_energy_eV_per_atom": -0.428, "structure_is_from": "Alexandria"}], "energy_above_that_mixture_meV_per_atom": 91}, "notes_on_the_results": {"notes": ["No lower state came from starting with parallel or opposed spins."]}, "run_times": {"relaxation_and_ground_state": ["The learned potential PET-MAD, first guess at the structure, which DFT may not use (11 atoms): 15 s on 4 vCPUs (AMD EPYC).", "r²SCAN single point, 3 runs (11 atoms): from 18 s (160 k-points, light settings) to 24 s (48 k-points, spin-polarised) on 4 vCPUs, summing to 61 s.", "r²SCAN single point, 9 runs: from 6 s to 13 s (both of those: 11 atoms, 160 k-points, spin-polarised, light settings) on 16 vCPUs (AMD EPYC), summing to 76 s.", "r²SCAN relaxation, 2 runs (11 atoms): 10 s (192 k-points, 5 steps) and 12 s (440 k-points, 3 steps) on 16 vCPUs (AMD EPYC).", "r²SCAN single point with band energies (11 atoms, 216 k-points, bands at 324 k-points): 13 s on 16 vCPUs (AMD EPYC).", "Together these used 35 vCPU-minutes."]}}